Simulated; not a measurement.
{"formula": "SrMgNiF6", "space_group": "P-31c", "property": "lattice thermal conductivity", "of": {"temperature_K": 300}, "method": {"name": "the phonons' Boltzmann equation with three-phonon, four-phonon and isotope scattering but none by spins, and wave-like tunnelling between branches, on forces from r²SCAN+U", "program": "The DFT code, phono3py 4.13 and FourPhonon 1.3, with our own scripts for the force constants", "known_error": "In our test of r²SCAN near 300 K on 44 crystals that are bonded in three dimensions, it lay typically 13% above single crystals' measured values and 50% above polycrystals', and one in ten was off by a factor of 2. None of those was a metal or a magnet, or held hydrogen."}, "notes": ["The crystal is taken as perfectly ordered, and any mixing of its elements on one kind of site, as in a solid solution, would usually lower the conductivity, and greatly if their masses differ widely.", "The conductivity is a mean over directions, for the perfect lattice as it is at 0 K, whether or not that survives to this temperature.", "The force constants were fitted to the forces in 78 randomly displaced supercells, with Born charges found by perturbation theory with PBEsol+U, on the crystal as relaxed in that, with a U of 6.2 eV on Ni.", "The forces are those of the ferromagnetic state that was calculated, at 0 K. Heat that the spins carry is left out, and so is their scattering of phonons. That scattering would lower the lattice's part, above all where the spins are disordered. In our test at 300 K, MnF₂, MnO and MnTe, and NiO and Fe₂O₃ with a U, came out at 0.7 to 1.4 times their measured conductivities, but Cr₂O₃ at 3.4 times.", "The strongest bonds set the cubic forces' share, which says little of a loosely held atom.", "The carriers' medians are weighted by the heat that each mode carries, and that of the free path needn't be the product of the other two. These medians follow whichever modes still carry the heat, so more scattering can raise them.", "Branches are counted from the lowest at each wavevector.", "The phonons' mesh has 405 wavevectors, and a listed mode's share of the heat is that of all its equivalent wavevectors together. The modes nearest Γ also stand for the longer waves that the mesh misses, so their shares, and those of the lowest frequencies, depend on the mesh.", "Tunnelling between branches is in the conductivity, and is left out of the shares of the heat and of the medians.", "The heat capacity and the diffusivity too are the vibrations' alone.", "Wavevectors q are in the reciprocal axes of the conventional cell.", "The remaining notes are on the crystal's structure and ground state.", "In our tests on five chlorides and bromides, the gap in r²SCAN with a U was up to 1.5 eV too narrow. We have tested no fluoride, whose gap may be several eV too narrow.", "r²SCAN+U can choose the wrong magnetic order, or give one to a crystal that really has none."], "caution": "Some of these results are doubtful; see the notes after them.", "structure": {"cell": {"a": 5.235, "c": 10.438}, "sites": [["Sr", "2b", 0, 0, 0], ["Mg", "2c", "1/3", "2/3", 0.25], ["Ni", "2d", "2/3", "1/3", 0.25], ["F", "12i", 0.0034, 0.3673, 0.1447]], "relaxed_in": "r²SCAN+U (U = 2.4 eV on Ni)", "starting_structure": "a calculated one from the Alexandria database"}, "values": {"conductivity_W_per_m_K": 4.5, "conductivity_by_axis_W_per_m_K": {"a": 4.8, "b": 4.8, "c": 3.8}, "isotopically_pure_conductivity_W_per_m_K": 4.5, "conductivity_in_100_nm_grains_W_per_m_K": 3.4, "conductivity_by_axis_within_one_100_nm_grain_W_per_m_K": {"a": 3.6, "b": 3.6, "c": 2.9}, "frequency_below_which_heat_is_carried_in_100_nm_grains_cm-1": {"50%": 66, "90%": 170}, "percent_of_heat_by_the_lowest_three_branches_in_100_nm_grains": 55, "lattice_thermal_diffusivity_mm2_per_s": 1.7, "isochoric_heat_capacity_MJ_per_m3_K": 2.56, "heat_carriers": {"median_free_path_nm": 23, "median_speed_km_per_s": 2.8, "median_lifetime_ps": 7.5, "percent_of_heat_capacity_that_carries_half_the_heat": 1.0}, "frequency_below_which_heat_is_carried_cm-1": {"50%": 58, "90%": 141}, "percent_of_heat_by_frequency_cm-1": {"0 to 40": 24, "40 to 60": 31, "60 to 80": 17, "80 to 100": 10, "100 to 120": 4, "120 to 140": 3, "140 to 160": 2, "160 to 180": 2, "180 to 200": 1, "over 200": 5}, "percent_of_heat_by_branch": {"1": 20, "2": 23, "3": 22, "4": 7, "5": 7, "6": 3, "7 to 54": 18}, "modes_that_carry_the_most_heat": [{"branch": 3, "at": "q = (1/9, 0, 0)", "equivalent_wavevectors": 6, "frequency_cm-1": 46, "speed_km_per_s": 5.5, "lifetime_ps": 23, "percent_of_heat": 8.0}, {"branch": 1, "at": "q = (1/9, 0, 1/5)", "equivalent_wavevectors": 12, "frequency_cm-1": 26, "speed_km_per_s": 2.8, "lifetime_ps": 42, "percent_of_heat": 6.2}, {"branch": 3, "at": "q = (1/9, 0, 1/5)", "equivalent_wavevectors": 12, "frequency_cm-1": 58, "speed_km_per_s": 5.2, "lifetime_ps": 10, "percent_of_heat": 5.1}, {"branch": 2, "at": "q = (1/9, 0, 1/5)", "equivalent_wavevectors": 12, "frequency_cm-1": 30, "speed_km_per_s": 3.5, "lifetime_ps": 20, "percent_of_heat": 4.5}, {"branch": 2, "at": "q = (1/9, 0, 0)", "equivalent_wavevectors": 6, "frequency_cm-1": 30, "speed_km_per_s": 3.5, "lifetime_ps": 22, "percent_of_heat": 3.3}, {"branch": 2, "at": "q = (2/9, 0, 1/5)", "equivalent_wavevectors": 12, "frequency_cm-1": 55, "speed_km_per_s": 3.7, "lifetime_ps": 11, "percent_of_heat": 2.2}, {"branch": 2, "at": "q = (1/9, 0, 2/5)", "equivalent_wavevectors": 12, "frequency_cm-1": 48, "speed_km_per_s": 3.8, "lifetime_ps": 9.9, "percent_of_heat": 2.1}, {"branch": 3, "at": "q = (0, 0, 1/5)", "equivalent_wavevectors": 2, "frequency_cm-1": 31, "speed_km_per_s": 4.7, "lifetime_ps": 28, "percent_of_heat": 2.0}], "heat_capacity_weighted_anharmonic_linewidth_percent_of_frequency": 2.4, "cubic_forces_at_classical_thermal_displacements_percent_of_harmonic": 21, "four_phonon_percent_of_heat_carrying_phonons_scattering": 8, "tunnelling_percent_of_conductivity": 9}, "ground_state": {"method": "r²SCAN+U", "program": "dft", "energy_above_hull_meV_per_atom": 18, "magnetic_order": "ferromagnetic", "kind_of_order_is_decided_in_this_method": false}, "notes_on_the_results": {"notes": ["The conductivity would be 8% higher without four-phonon scattering, and unchanged in the relaxation-time approximation.", "Our own correction for the longest sound waves, which phono3py's mesh samples poorly, gives 12% of the conductivity.", "The grains' walls are taken to scatter every phonon. The conductivity in grains includes 0.40 W/(m K) of tunnelling, which was calculated again with the walls' scattering added to the modes' widths. The values by axis within one grain include tunnelling.", "Tunnelling isn't calculated again for the mean values without four-phonon scattering and with one isotope of each element, but is held at 0.40 W/(m K).", "By the fitted force constants, the lowest optical mode at Γ is 85 cm⁻¹, moving the atoms mostly perpendicular to c, with 59% of its kinetic energy on F, 31% on Ni and 11% on Mg; and the lowest mode of the waves that double the cell, at M, is 36 cm⁻¹, moving the atoms mostly perpendicular to c, with 44% of its kinetic energy on Sr, 38% on F and 12% on Ni. Under 40 cm⁻¹ the fit can be off by tens of cm⁻¹, and can hide a weak instability. A mode can be low because its atoms are heavy, so these shares needn't show which atom is held most loosely.", "A separate calculation of its harmonic spectrum, by frozen waves, found no imaginary mode at its own wavevectors.", "The remaining notes are on the crystal's structure and ground state.", "The magnetic order is undecided, since the lowest states are too close to rank with confidence."]}, "run_times": {"this_property": ["Drawing of randomly displaced supercells: 2 s on 4 vCPUs (Intel Xeon).", "r²SCAN+U single point, 76 runs (spin-polarised): from 11 s (54 atoms, 4 k-points) to 46 s (90 atoms, 2×2×2 k-mesh) on 16 vCPUs (AMD EPYC), summing to 27 min.", "r²SCAN+U single point, 6 runs (54 atoms, 3 k-points, spin-polarised): 29 to 37 s each on 4 vCPUs (AMD EPYC), summing to 3.3 min.", "PBEsol+U single point, 2 runs (18 atoms, spin-polarised): 11 s (48 k-points) and 27 s (196 k-points) on 4 vCPUs (AMD EPYC).", "PBEsol+U relaxation (18 atoms, 48 k-points, spin-polarised, 5 steps): 21 s on 4 vCPUs (AMD EPYC).", "PBEsol+U single point with band energies, 2 runs (18 atoms, 196 k-points, spin-polarised): 11 s (bands at 21 k-points) and 13 s (bands at 37 k-points) on 16 vCPUs (AMD EPYC).", "PBEsol+U DFPT permittivity and Born charges with their ground state (18 atoms, 48 k-points, further k-points of its own for the field's response, spin-polarised): 27 s on 16 vCPUs (AMD EPYC).", "phono3py and FourPhonon, phonon Boltzmann transport with three-phonon scattering and randomly sampled four-phonon processes, after a fit of force constants to given forces (18 atoms, 405 three-phonon q-points): 3.6 min on 16 vCPUs (AMD EPYC).", "Together these used 8.6 vCPU-hours."]}}